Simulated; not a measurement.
{"formula": "Mn3Ni7Ge2", "space_group": "I4/mmm", "property": "magnetic moments under pressure", "method": {"name": "r²SCAN, from cells of slightly less and more volume with the shape and atoms relaxed, at 0 K", "program": "dft", "known_error": "In our tests of r²SCAN on three strongly magnetic metals, the net moment's fall with pressure was within 12% of the measured one in two of them, but three times too small in YFe₂, and in 29 crystals whose d ln m/d ln V was 1 or more, another meta-GGA found no magnetic order in half, and typically differed by a factor of two in the rest."}, "notes": ["The remaining notes are on the crystal's structure and ground state.", "r²SCAN can give a metal moments that are too large, or that the real one lacks, and can choose the wrong order."], "values": {"log_moment_slope_with_log_volume": 0.53, "hydrostatic_bulk_modulus_GPa": 173}, "structure": {"cell": {"a": 3.73, "c": 20.341}, "sites": [["Mn", "2a", 0, 0, 0], ["Mn", "4e", 0, 0, 0.1649], ["Ni", "2b", 0, 0, 0.5], ["Ni", "4d", 0, 0.5, 0.25], ["Ni", "8g", 0, 0.5, 0.0835], ["Ge", "4e", 0, 0, 0.3337]], "relaxed_in": "r²SCAN", "starting_structure": "a calculated one from the Alexandria database"}, "ground_state": {"method": "r²SCAN", "program": "dft", "energy_above_hull_meV_per_atom": 25, "magnetic_order": "ferromagnetic"}, "notes_on_the_results": {"notes": ["With 2% less and more volume (steps of 0.02 in ln V), and the shape and atoms relaxed, in the same magnetic order, the pressure changes by +3.64 and −3.29 GPa, which is a bulk modulus of 173 GPa. Each 1% of volume changes a by 0.35% and c by 0.30%.", "The integral of the spin density's size, which is 1.41 μB per atom, changes by −1.05% when squeezed and by +1.08% when stretched, so d ln m/d ln V is 0.53. The net moment changes by −0.131 and +0.138 μB per formula unit."]}, "run_times": {"this_property": ["r²SCAN relaxation in a fixed cell, 7 runs (12 atoms, 675 k-points, spin-polarised): from 20 s (1 step) to 38 s (3 steps) on 16 vCPUs, summing to 3.1 min."]}}